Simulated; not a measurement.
{"formula": "Pr2O3", "space_group": "P-3m1", "property": "Seebeck coefficient against doping and temperature", "of": {"carriers": "electrons"}, "method": {"name": "Boltzmann equation at a constant relaxation time, on HSE06's bands without spin–orbit coupling, as our own script fitted them to its levels and r²SCAN's", "program": "Our DFT code and BoltzTraP2 26.3.1", "known_error": "In our only tests with gaps over 1 eV in r²SCAN, on three oxides and TiCoSb, whose gaps reach 2.2 eV, it fell short of all 14 measured coefficients, typically by a third. Those tests were with spin–orbit coupling."}, "notes": ["BoltzTraP2 interpolated the bands from 227 k-points that symmetry leaves distinct, and misses further points near the edges by about 1 meV.", "Each mass is that of one parabolic band with as many electrons and the same conductivity or Seebeck coefficient.", "The values without an axis are for grains of all orientations side by side.", "While one sign of carrier conducts, the coefficient depends on how the relaxation time changes with energy, and not on its length. The second set of values has scattering in proportion to the density of states, which in doped crystals missed measurements by more, nearly always falling short, and sometimes had the wrong sign.", "Doping only moves the Fermi level in the static crystal's bands, which is crude at 10²¹ per cm³. Phonon drag and polarons are left out, and whether the crystal can be so doped or so heated isn't calculated.", "The remaining notes are on the crystal's structure and ground state.", "Pr is calculated as trivalent, with its 4f electrons held in the core, so their moment and levels are left out. Its PAW file is pslibrary's, regenerated with an added f projector that was set by agreement with VASP.", "Pr's filled 4f level can really lie above the anions' bands, and narrow the gap greatly.", "The gap in r²SCAN is usually too narrow, unless a real 4f level lies inside it."], "caution": "Some of these results are doubtful; see the notes after them.", "values": {"net_doping_per_cm3": [1e+18, 1e+19, 1e+20, 1e+21], "seebeck_coefficient_microvolt_per_K": {"300 K": [-518, -321, -142, -56], "600 K": [-621, -424, -236, -112], "900 K": [-701, -503, -311, -158]}, "seebeck_coefficient_with_scattering_by_density_of_states_microvolt_per_K": {"300 K": [-464, -269, -97, 17], "600 K": [-551, -354, -164, -17], "900 K": [-610, -412, -218, -60]}, "seebeck_coefficient_by_axis_microvolt_per_K": {"a": {"300 K": [-514, -317, -138, -33], "600 K": [-605, -408, -217, -73], "900 K": [-666, -468, -274, -111]}, "c": {"300 K": [-527, -331, -151, -87], "600 K": [-654, -457, -271, -155], "900 K": [-750, -553, -361, -200]}}, "conductivity_over_relaxation_time_1e18_per_ohm_m_s": {"300 K": [0.035, 0.35, 3.3, 24], "600 K": [0.03, 0.3, 2.9, 22], "900 K": [0.025, 0.25, 2.5, 20]}, "conductivity_over_relaxation_time_by_axis_1e18_per_ohm_m_s": {"a": {"300 K": [0.037, 0.37, 3.5, 20], "600 K": [0.03, 0.3, 2.8, 17], "900 K": [0.023, 0.22, 2.1, 14]}, "c": {"300 K": [0.031, 0.31, 3.1, 30], "600 K": [0.031, 0.31, 3.1, 32], "900 K": [0.031, 0.31, 3.1, 32]}}, "fermi_level_above_the_conduction_band_bottom_eV": {"300 K": [-0.09, -0.03, 0.05, 0.23], "600 K": [-0.24, -0.12, 0.01, 0.2], "900 K": [-0.43, -0.25, -0.06, 0.17]}, "conductivity_mass_in_electron_masses": {"300 K": [0.8, 0.81, 0.84, 1.2], "600 K": [0.93, 0.93, 0.97, 1.3], "900 K": [1.1, 1.1, 1.1, 1.4]}, "seebeck_mass_in_electron_masses": {"300 K": [1.2, 1.2, 1.2, 1.9], "600 K": [1.3, 1.4, 1.4, 2.1], "900 K": [1.7, 1.7, 1.7, 2.2]}, "highest_power_factor_over_relaxation_time_1e10_W_per_m_K2_s": {"300 K": 7.4, "600 K": 28, "900 K": 51}, "doping_at_that_power_factor_per_cm3": {"300 K": 1e+21, "600 K": 1e+21, "900 K": 1e+21}, "seebeck_coefficient_at_that_power_factor_microvolt_per_K": {"300 K": -56, "600 K": -112, "900 K": -158}, "with_a_coefficient_of_at_least_100_microvolt_per_K": {"highest_power_factor_over_relaxation_time_1e10_W_per_m_K2_s": {"300 K": 6.8}, "doping_at_that_power_factor_per_cm3": {"300 K": 1e+20}, "seebeck_coefficient_at_that_power_factor_microvolt_per_K": {"300 K": -137}}, "gap_of_these_bands_eV": 5.18}, "structure": {"cell": {"a": 3.895, "c": 6.086}, "sites": [["Pr", "2d", "1/3", "2/3", 0.2476], ["O", "1a", 0, 0, 0], ["O", "2d", "1/3", "2/3", 0.6453]], "relaxed_in": "r²SCAN", "starting_structure": "a calculated one from the Materials Project"}, "ground_state": {"method": "r²SCAN", "program": "our DFT code", "energy_above_hull_meV_per_atom": 0, "magnetic_order_without_4f_moments": "none"}, "notes_on_the_results": {"notes": ["The bands are r²SCAN's, corrected by a fit to HSE06's own levels at 60 k-points. Near the edges the fit misses a point that is left out of it by about 8 meV, on average.", "The bands have a gap of 5.18 eV, against a gap of 4.17 eV in r²SCAN. The 4f electrons of Pr are held in the core. That leaves out their moments, which would scatter the carriers, and their levels, which may lie in the gap and trap them.", "Within 0.3 eV of their bottom, the conduction bands have minima at K (2 valleys). Valleys with a barrier of under 15 meV between them count as one.", "These bands leave out spin–orbit coupling, which our DFT code can't give with the PAW files that we made to hold 4f in the core. It would change the coefficient wherever it splits or moves a band's edge. In VASP's r²SCAN, the bands have a gap of 4.17 eV with it, and a gap of 4.18 eV without.", "The highest power factor is sought among the dopings of 10¹⁷ to 10²¹ per cm³ that give the coefficient the carriers' own sign, and leave the Fermi level within 0.5 eV of the gap. At 300, 600 and 900 K it is still rising at one of those limits. At 300 K its coefficient is under 100 μV/K in size, so the carriers' own conduction of heat would leave a poor thermoelectric."]}, "run_times": {"this_property": ["Our DFT code, r²SCAN single point with band energies, 5 runs (5 atoms, 144 k-points): from 4 s (bands at 3 k-points) to 12 s (bands at 189 k-points) on 4 vCPUs (Intel Xeon), summing to 41 s.", "Gaussian-process model of a hybrid's correction to the bands, 3 runs: 1 s each on 4 vCPUs (Intel Xeon), summing to 3 s.", "Our DFT code, HSE06 single point with band energies, 2 runs (5 atoms, 75 k-points, light settings): 2.1 min (bands at 20 k-points) and 2.7 min (bands at 28 k-points) on 16 vCPUs (Intel Xeon).", "BoltzTraP2, band interpolation and Boltzmann transport (5 atoms, 8 bands, 227 irreducible k-points): 7 s on 4 vCPUs (Intel Xeon).", "BoltzTraP2, band interpolation and search for valleys (5 atoms, 8 bands, 227 irreducible k-points): 3 s on 4 vCPUs (Intel Xeon).", "Together these used 80 vCPU-minutes."]}}